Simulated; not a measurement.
{"series": "Interstitial N at the perfect screw dislocation (glide set) in diamond-cubic elements", "what_changes": "the host", "about": "These values are gathered from the members' own records, and the series may have further members that aren't given here. A pair of members is compared in the methods that have both. The methods disagree on it if two put it in opposite orders, each by more than any stated margin, and it's otherwise too close to tell if one is within that margin. Signs are counted likewise. A percentage is null where the mean size is within the margin. Agreement between methods doesn't show that they're right.", "quantities": [{"quantity": "the binding energy at the best place found, with the Fermi level at mid-gap unless a note says otherwise, in eV (positive for attraction)", "methods_and_checks": ["Plane-wave PAW DFT, on periodic arrays of dislocations 1 to 4 nm apart. r²SCAN relaxed the structures, and the other methods are single points. This kind of calculation missed its small check against measurements. In Si, r²SCAN binds neutral O 44% and neutral B 90% more strongly than measured, and neutral Au 53% more weakly, though measurements average over sites. A weaker check of sites, mostly against images of nitride alloys, passed with 9 of 10: in eight cases in GaN, AlN and diamond (four from one experiment) r²SCAN puts the solute on the observed side of the core, as its size alone would, and in GaN it picks the dislocation that gathers more Al, but not the one that gathers more Mg. Binding energies in other hosts, and the charge levels, are unchecked."], "members": [{"member": "Si", "r²SCAN": 1.94, "HSE06": 1.95, "dielectric-dependent r²SCAN hybrid": 1.98}, {"member": "Ge", "note": "Its charge is −1 at the core and −1 in the perfect crystal. Its Fermi level is 48% of the way up the gap. In r²SCAN the clean cell would itself take up charge at that Fermi level, so the neutral line isn't the true reference there. Its record lists other doubts.", "r²SCAN": 1.96, "HSE06": 2.02, "dielectric-dependent r²SCAN hybrid": 1.98}], "agreement": {"margin": 0.03, "all methods": {"on_each_member's_sign": {"agree": 2, "disagree": 0}, "on_each_pair's_order": {"agree": 0, "disagree": 0, "too_close_to_tell": 1}}, "HSE06 against r²SCAN": {"on_each_member's_sign": {"agree": 2, "disagree": 0}, "on_each_pair's_order": {"agree": 0, "disagree": 0, "too_close_to_tell": 1}, "mean_difference": 0.035, "mean_absolute_difference_as_percent_of_the_mean_size": 1.8, "mean_absolute_difference_in_changes_between_members_as_percent_of_their_mean_size": null}, "dielectric-dependent r²SCAN hybrid against r²SCAN": {"on_each_member's_sign": {"agree": 2, "disagree": 0}, "on_each_pair's_order": {"agree": 0, "disagree": 0, "too_close_to_tell": 1}, "mean_difference": 0.03, "mean_absolute_difference_as_percent_of_the_mean_size": 1.5, "mean_absolute_difference_in_changes_between_members_as_percent_of_their_mean_size": null}}}]}